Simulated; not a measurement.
{"formula": "Co2TiSi", "space_group": "Fm-3m", "property": "relaxed structure and ground state", "method": {"name": "B3LYP", "program": "dft", "in_general": "The crystal is relaxed with density functional theory in a plane-wave PAW code, using B3LYP, a hybrid functional that was fitted to molecules, with a fifth of exact exchange, with spin. DFT starts from a learned potential's guess (PET-MAD or PET-OMat) where that lies near the starting structure, and from the starting structure too where the guess goes far. A few collinear magnetic orders are tried wherever a moment survives, and the relaxation keeps the starting symmetry unless such an order lowers it. All this is at 0 K, for perfectly ordered crystals, without zero-point energy, spin–orbit coupling, a Hubbard U or long-range dispersion forces. Here r²SCAN relaxes each crystal first and searches its magnetic orders. B3LYP then relaxes it again on a coarser k-mesh, and its energy is corrected to the usual mesh by the change that r²SCAN shows between the two. In HSE06, where we tested it, that leaves an error of about 2 meV per atom in an insulator, and up to 20 in a metal. Where both functionals give a crystal no moments and a gap of over 0.15 eV, and r²SCAN shows that the coarser mesh displaces its structure, that is corrected in the same way.", "caveats": ["In a magnetic alloy or element, B3LYP has several states of the d orbitals, and one of lower symmetry may lie below this one. In our tests in HSE06 one did in four of eight such metals, by 0.04 to 0.21 eV per atom. Opposed spins can themselves lower the symmetry and reach such a state, so the difference between the two orders may be off by as much.", "The hcp Co that was compared keeps the crystal's symmetry. In our tests in HSE06, a state of its d orbitals with lower symmetry lay up to 0.11 eV per atom below that, though still above fcc Co."]}, "notes": ["In a magnetic alloy or element, B3LYP has several states of the d orbitals, and one of lower symmetry may lie below this one. In our tests in HSE06 one did in four of eight such metals, by 0.04 to 0.21 eV per atom. Opposed spins can themselves lower the symmetry and reach such a state, so the difference between the two orders may be off by as much.", "B3LYP began from r²SCAN's result, and ran on a coarser k-mesh. Its energy is corrected to the usual mesh by the change that r²SCAN shows between the two, which in a metal leaves it uncertain by 5 to 20 meV per atom.", "The hcp Co that was compared keeps the crystal's symmetry. In our tests in HSE06, a state of its d orbitals with lower symmetry lay up to 0.11 eV per atom below that, though still above fcc Co."], "values": {"volume_Å3_per_atom": 12.06, "density_g_per_cm3": 6.67, "band_gap_eV": 0.0, "magnetic_order": "ferromagnetic", "net_spin_moment_μB_per_formula_unit": 2.0, "largest_atomic_spin_moment_μB": 1.31}, "structure": {"cell": {"a": 5.778}, "sites": [["Co", "8c", 0.25, 0.25, 0.25], ["Ti", "4a", 0, 0, 0], ["Si", "4b", 0.5, 0.5, 0.5]], "relaxed_in": "B3LYP", "starting_structure": "a calculated one from the Materials Project", "before_relaxation": {"space_group": "Fm-3m", "cell": {"a": 5.716}, "sites": [["Co", "8c", 0.25, 0.25, 0.25], ["Ti", "4a", 0, 0, 0], ["Si", "4b", 0.5, 0.5, 0.5]]}}, "notes_on_the_results": {"notes": ["Relaxed Co₂TiSi: space group Fm-3m, 4 atoms in the primitive cell, 12.06 Å³ per atom, 6.67 g/cm³", "Neighbours: Co has 4 Ti at 2.50 Å, 4 Si at 2.50 Å and 6 Co at 2.89 Å. Ti has 8 Co at 2.50 Å and 6 Si at 2.89 Å. Si has 8 Co at 2.50 Å and 6 Ti at 2.89 Å.", "Formation energy: −0.581 eV per atom, from ferromagnetic fcc Co (space group Fm-3m; B3LYP puts this form 191 meV per atom lower than hcp Co), hcp Ti (space group P6_3/mmc) and Si (space group Fd-3m).", "Magnetism: ferromagnetic, with a net moment of 2.00 μB per formula unit (μ₀M = 0.483 T). The moments within atomic spheres, whose radii are about 0.4 of each atom's shortest bond and so grow with it, are Co 1.31, Ti −0.29 μB. The opposed moments on Ti are too small to count in the order's name, and over 0.5 μB they would make it ferrimagnetic. r²SCAN searched the magnetic orders from eight collinear starts, and its best with opposed spins was then relaxed in B3LYP too. In B3LYP that lies 154 meV per Co above parallel spins, give or take 40 on these k-meshes. In r²SCAN itself, the best order with opposed spins lies 144 meV per Co above parallel spins.", "r²SCAN had relaxed the crystal to 11.66 Å³ per atom.", "Band gap (B3LYP): none, so it is a metal."]}, "run_times": {"this_calculation": ["r²SCAN single point, 15 runs: from 3 s (4 atoms, 9×9×9 k-mesh, light settings) to 31 s (8 atoms, 864 k-points, spin-polarised) on 4 vCPUs, summing to 3.1 min.", "r²SCAN relaxation (4 atoms, 9×9×9 k-mesh, spin-polarised, 4 steps): 7 s on 4 vCPUs (AMD EPYC).", "r²SCAN relaxation, 4 runs (spin-polarised): from 6 s (4 atoms, 17×17×17 k-mesh, 4 steps) to 10 s (8 atoms, 864 k-points, 5 steps) on 16 vCPUs, summing to 31 s.", "r²SCAN single point (4 atoms, 9×9×9 k-mesh, spin-polarised, light settings): 6 s on 4 vCPUs (AMD EPYC).", "B3LYP single point, 6 runs (spin-polarised): from 35 s (4 atoms, 8×8×8 k-mesh) to 4.3 min (8 atoms, 256 k-points) on 16 vCPUs, summing to 10 min.", "B3LYP relaxation, 2 runs (spin-polarised, 5 steps): 3.3 min (4 atoms, 8×8×8 k-mesh) and 13 min (8 atoms, 256 k-points) on 16 vCPUs (Intel Xeon).", "Together these used 7.4 vCPU-hours."]}}